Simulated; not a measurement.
{"formula": "Cs2PuO2Br4", "space_group": "P2_1/c", "property": "relaxed structure and formation energy", "method": {"name": "r²SCAN+U (U = 1 eV on Pu)", "program": "dft", "known_error": "On 18 oxides and halides of Np and Pu in our tests, each left out of the fit of its elements' energies, it missed measured formation enthalpies by 0.04 eV per atom on average, but, partly against estimated enthalpies, it put some halides 0.05 to 0.27 too low."}, "notes": ["The values with spin–orbit coupling rest on a further run, with no atom moved and the spins started along c. All the others leave it out.", "The hull is built from a list of measured and predicted phases of these elements, in the same method. Most of those were relaxed by a learned potential and then loosely by DFT, which in a few left the potential's cell as it was.", "The energies of the metals with a U, and of O₂, F₂ and Cl₂, each have a shift that is fitted to measured formation enthalpies.", "The density takes Pu's mass number as 244.", "A label such as Br1 counts that element's sites, in the structure's order.", "The formation energy is relative to bcc Cs, Pu's fitted energy, O₂'s fitted energy and solid Br₂.", "Our list of phases has no other structure of this formula, so none was compared.", "The moments on plutonium are the spins alone, without the orbital moment, which opposes the spin and is usually as large or larger. The real moments on plutonium, and their order, may be quite different, or they may vanish.", "Plutonium has no stable isotope, so this crystal is radioactive.", "The formation energy isn't corrected for spin–orbit coupling.", "In our tests on NpO₂ and PuO₂, the gap in r²SCAN+U was 0.9 to 1.4 eV too narrow (against the measured gaps in McCleskey et al., J. Appl. Phys. 113, 013515, 2013).", "r²SCAN+U can choose the wrong magnetic order, or give one to a crystal that really has none."], "caution": "Some of these results are doubtful; see the notes after them.", "structure": {"cell": {"a": 6.39, "b": 9.922, "c": 10.108, "beta": 105.02}, "sites": [["Cs", "4e", 0.3163, 0.1171, 0.6583], ["Pu", "2a", 0, 0, 0], ["O", "4e", 0.2023, 0.0985, 0.9622], ["Br", "4e", 0.1638, 0.0603, 0.2815], ["Br", "4e", 0.2587, 0.7348, 0.5287]], "relaxed_in": "r²SCAN+U (U = 1 eV on Pu)", "before_relaxation": {"source": "a guess, made by putting other elements into another crystal's structure, and relaxing or resizing it with learned potentials", "space_group": "P2_1/c", "cell": {"a": 6.534, "b": 9.886, "c": 9.98, "beta": 105.29}, "sites": [["Cs", "4e", 0.3115, 0.1148, 0.6596], ["Pu", "2a", 0, 0, 0], ["O", "4e", 0.1965, 0.1019, 0.9582], ["Br", "4e", 0.1718, 0.059, 0.2842], ["Br", "4e", 0.2645, 0.7283, 0.523]]}}, "values": {"formation_energy_eV_per_atom": -2.054, "energy_above_hull_meV_per_atom": 91, "band_gap_eV": 1.4, "gap_is_direct": false, "least_direct_gap_eV": 1.41, "density_g_per_cm3": 4.62, "volume_Å3_per_atom": 34.39, "magnetic_order": "ferromagnetic", "kind_of_order_is_decided_in_this_method": false, "net_moment_μB_per_formula_unit": 2.0, "band_gap_with_spin_orbit_eV": 1.36, "dimensions_of_bonding": 3, "is_polar": false, "nearest_neighbours_Å": {"Pu–O": 1.74, "Pu–Br": 2.83, "Cs–O": 3.34}, "neighbours": {"Cs": "2 O at 3.34 and 3.42 Å and 8 Br at 3.66 to 4.00 Å", "Pu": "2 O at 1.74 Å (180° apart) and 4 Br at 2.83 Å [PuO₂Br₄ octahedron, uneven bonds]", "O": "1 Pu at 1.74 Å and 2 Cs at 3.34 and 3.42 Å", "Br1": "1 Pu at 2.83 Å and 4 Cs (1 at 3.66, 1 at 3.67 and 2 at 3.72 Å)", "Br2": "1 Pu at 2.83 Å and 4 Cs at 3.78 to 4.00 Å"}, "lowest_mixture_of_other_formulas": [{"formula": "CsBr3", "space_group": "Pnma", "share_of_atoms": 0.444, "formation_energy_eV_per_atom": -1.103, "structure_is_from": "the Materials Project"}, {"formula": "PuO2", "space_group": "Fm-3m", "share_of_atoms": 0.333, "formation_energy_eV_per_atom": -3.613, "structure_is_from": "the Materials Project"}, {"formula": "CsBr", "space_group": "Pm-3m", "share_of_atoms": 0.222, "formation_energy_eV_per_atom": -2.027, "structure_is_from": "the Materials Project"}], "energy_above_that_mixture_meV_per_atom": 91}, "notes_on_the_results": {"notes": ["DFT reaches this structure both by itself and after a learned potential has taken the relaxation's first steps. No distortion of lower symmetry was looked for, except any that an order of spins or orbitals brings, so the crystal may be unstable against one.", "The lowest orders that were compared lie within 1 meV per magnetic atom of each other, so in this method the crystal would order only below about 10 K, if at all, unless other pairs of spins couple more strongly.", "The relaxed crystal is itself among the listed phases, one built by analogy with a form of Cs₂UO₂Br₄.", "The magnetic order is undecided, since the lowest states are too close to rank with confidence.", "Occupations of the f shells' natural orbitals, out of 1 for each spin, with U = 1 eV on Pu: Pu, majority 0.99 × 2, 0.69, 0.38, 0.37, 0.13, 0.10 and minority 0.62, 0.27, 0.26, 0.10, 0.09, 0.04, 0.00. These 5f orbitals are found without spin–orbit coupling, which would mix them, so the real states are combinations of them.", "The electrons with a U may settle in several states, and this is the lowest that a search found in this cell.", "The band gap is indirect, from the zone-boundary point k = (0.5, 0, 0) to Γ. Both edges of the gap belong to the majority spin. The least direct gap within one spin lies at the zone-boundary point k = (0.5, 0, 0). Here k is in the reciprocal axes of the conventional cell."]}, "run_times": {"relaxation_and_ground_state": ["The learned potential PET-OMat, first guess at the structure, which DFT may not use (18 atoms): 9 s on 4 vCPUs (AMD EPYC).", "r²SCAN+U single point, 8 runs (18 atoms): from 58 s (12 k-points, spin-polarised, light settings) to 8.3 min (20 k-points, spin-polarised) on 4 vCPUs (Intel Xeon), summing to 24 min.", "r²SCAN+U single point, 14 runs (spin-polarised): from 16 s (18 atoms, 24 k-points, light settings) to 8.7 min (36 atoms, 36 k-points) on 16 vCPUs (Intel Xeon), summing to 27 min.", "r²SCAN+U search for the lowest filling of the orbitals, 3 runs (18 atoms, spin-polarised, light settings): from 2.0 min (4 k-points) to 8.6 min (6 k-points) on 4 vCPUs (Intel Xeon), summing to 17 min.", "r²SCAN+U relaxation, 3 runs (18 atoms, spin-polarised): from 95 s (12 k-points, 4 steps) to 8.5 min (20 k-points, 13 steps) on 16 vCPUs (Intel Xeon), summing to 13 min.", "r²SCAN+U single point with band energies, 4 runs (18 atoms, spin-polarised): from 47 s (12 k-points, bands at 17 k-points) to 1.9 min (72 k-points, bands at 10 k-points) on 16 vCPUs, summing to 5.6 min.", "r²SCAN+U+SOC single point with band energies (18 atoms, 12 k-points, bands at 17 k-points): 5.9 min on 16 vCPUs (Intel Xeon).", "Together these used 16 vCPU-hours."]}}